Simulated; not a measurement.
{"formula": "ZrCo2", "space_group": "Fd-3m", "property": "a calculation that gave no result", "of": "relaxed structure and ground state", "method": {"name": "AM05", "program": "VASP 6.6.1", "in_general": "The crystal is relaxed with density functional theory in VASP, a plane-wave PAW code, using AM05, a GGA functional, with spin. DFT starts from a learned potential's guess (PET-MAD or PET-OMat) where that lies near the starting structure, and from the starting structure too where the guess goes far. A few collinear magnetic orders are tried wherever a moment survives, and the relaxation keeps the starting symmetry unless such an order lowers it. All this is at 0 K, for perfectly ordered crystals, without zero-point energy, spin–orbit coupling, a Hubbard U or long-range dispersion forces. VASP gives the energies, forces and stresses, and our own optimiser moves the atoms and the cell, with the stress corrected for the finite cutoff."}, "notes": ["Its times may leave out other runs that it had begun."], "structure": {"relaxed_in": null, "starting_structure": "a measured one from the Crystallography Open Database", "before_relaxation": {"space_group": "Fd-3m", "origin_choice": 2, "cell": {"a": 6.933}, "sites": [["Zr", "8a", 0.125, 0.125, 0.125], ["Co", "16d", 0.5, 0.5, 0.5]]}}, "notes_on_the_results": {"notes": ["The electrons did not reach self-consistency."]}, "run_times": {"this_calculation": ["VASP, AM05 single point (6 atoms, 4×4×4 k-mesh, spin-polarised, light settings): 33 s on 16 vCPUs (AMD EPYC).", "The learned potential PET-OMat, finite-difference Hessian to precondition DFT's relaxation (6 atoms): 14 s on 4 vCPUs (AMD EPYC).", "VASP, AM05 relaxation, with its SCF unconverged, 2 runs (6 atoms, 6×6×6 k-mesh, spin-polarised): 13 to 27 min each on 16 vCPUs (AMD EPYC).", "VASP, check of an input that wasn't run, unfinished: 1 s on 16 vCPUs (Intel Xeon).", "Together these used 11 vCPU-hours."]}}